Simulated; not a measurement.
{"step": "Al(CH3)2Cl* → Al(CH3)2* + Cl*", "covered_by": "dmap*, 4 in the cell, or 2.4 a nm²", "abbreviations": {"dmap": "1-dimethylamino-2-propoxide, C5H12NO"}, "face": "NiAl(110)", "about": "Part of a network of reactions for the thermal atomic layer deposition of NiAl on itself. The slab was cut from the crystal at rev-vdW-DF2's lattice (a = 2.881 Å), and is 6.2 Å thick, with its lowest 50% of atoms held and Al and Ni outermost. In rev-vdW-DF2 it had the lowest surface energy of 8 endings of 5 low-index faces that aren't polar, each in its smallest cell, at chemical potentials midway between those of the film's equilibria with its two neighbouring solids. In rev-vdW-DF2's tests of this slab with Cl, CO and an adatom, a finer k-mesh than the energies' moved an energy of adsorption by up to 0.02 eV (1.2%), a wider cell (where the site was the same) by 0.01 eV (1.1%), and more held layers by 0.04 eV (2.9%), where the percentages are of those energies' mean size.", "method": "Plane-wave PAW DFT in our DFT code. rev-vdW-DF2 made the structures and vibrations, from starts that learned potentials proposed, and r²SCAN+rVV10, optB88-vdW and RPBE are single points on those structures. optB88-vdW is close kin to rev-vdW-DF2, so their agreement shows little. RPBE has no dispersion, so it binds large fragments too weakly, to the slab and to each other. A star marks what is adsorbed. Energies are electronic, with no zero-point energy unless they say so. PET-MAD ran with D3 dispersion. The slab is Al56Ni56, with its lowest 56 atoms held, in a cell of 1.64 nm² by 27.5 Å, with a dipole correction. Its k-mesh is 2×2 shifted for structures and 3×3 for energies, which are extrapolated from a Gaussian smearing of 0.2 eV. Each energy had a search for lower electronic states. rev-vdW-DF2's also tested for a magnet, and the other methods have spin only where it found one. In a bond or a structure the slab's atoms are marked (s) and the layer's (l), and z is from the slab's highest atom under the layer alone. Atoms count as bonded within 1.22 times the sum of their covalent radii plus 0.1 Å, and hollows of different stacking aren't told apart. Wavenumbers are with the slab held still, so by the reduced mass the stretch of a bond to one of its atoms is too low, by up to about half where that atom is much the lighter. The layer is held still too, so the stretch of a heavy atom's bond to one of its light atoms can be several times too low. The layer's copies are spectators, and whatever the equation names is added to them. Every structure has that same count, which stay whole on the slab but are arranged anew, and its energy is taken against the layer alone, as its own search arranged it, which needn't be the lowest way. What is added can squeeze the spectators into the rest of a small cell, which can cost more than on a wide face at this coverage. Only a metal atom that is added, bare or in a complex, may bond to spectators, and not if one of its ligands is their like. Any other bond to one counts as another species, and so as another step. Whether such a layer would form, or last at a process's temperature, isn't tested here. Each reactant and product is at its lowest found, in a cell of its own with the whole layer. But Al(CH3)2Cl* was sought by landing the free molecule, so a lower form may lie behind a barrier. A path may pass through such a form, and the values still count from the given one.", "the_layer_alone_in_rev-vdW-DF2": {"copies_by_their_bonds": {"N to 1 Al; O to 1 Al and 1 Ni": 2, "N to 1 Al; O to 1 Al": 1, "O to 2 Al": 1}}, "search": "The learned potential PET-MAD began 18 scans and 40 guesses with the bonds half made, tried tops in 96 further arrangements of the spectators, and refined the lowest. DFT tried 4 of its lowest paths, and a lower one may exist. Moves between sites, of the spectators too, are taken to be faster than the step.", "known_errors": ["Against 15 barriers of small molecules on Ru, Rh, Ir and NiAl, derived from measurements (three are those of functionals that match molecular beams, one of them RPBE), the mean absolute error was 0.41 eV (46% of the mean size) in rev-vdW-DF2, 0.50 (55%) in r²SCAN+rVV10, 0.35 (39%) in optB88-vdW and 0.16 (18%) in RPBE. On average rev-vdW-DF2 put the 7 from the gas 0.56 eV (77%) too low, the 5 splittings on the surface 0.29 eV (31%) too low and the 3 recombinations 0.28 eV (22%) too high. In rev-vdW-DF2, 29 differences between them of over 0.2 eV (0.87 on average) were 58% off, and 86% had the right sign. So rev-vdW-DF2 missed our pass mark (0.2 eV and 25%, with differences under 50% off and 85% right in sign). RPBE met it. Trends between faces are barely tested. No measured case had a halogen, a precursor or a large ligand, or was on Mo or a silicide.", "In all 26 whole reactions that were checked against tabulated enthalpies (of metal halides, carbonyls and RuO₄), all four methods put the way from the gaseous precursor to the film too far uphill, by a mean 1.6 to 1.9 eV a molecule (47% to 57% of the mean size). Their spread doesn't show this error, and how it's shared among the steps is unknown.", "That check is of clean faces. Among spectators only two values were checked, water's binding among O on Ru and CO's barrier to burning among O on Rh (with 0.44 of a layer, against the measured 0.5), and the mean absolute error was 0.18 eV (20% of the mean size) in rev-vdW-DF2, 0.33 (37%) in r²SCAN+rVV10, 0.18 (21%) in optB88-vdW and 0.27 (30%) in RPBE. These are too few for a pass.", "A lower arrangement may exist. A fragment that is no step's reactant has seldom had such a start.", "Of 161 random states and tops on covered faces, a search twice as long from another seed found one lower by over 0.1 eV for 29 (18%), by 1.12 eV at most, and only a higher one for 25. It found one for 1 of the 2 that had none.", "In 14 random cases with no spin in the narrower cells, VASP's r²SCAN+rVV10 gave the saddles' heights over their two ends within 0.008 eV of this program's on average (1.0% of their mean size), and 0.04 eV at worst."], "outcome": "The top is a saddle that was converged on DFT's forces, with a negative curvature along its mode. DFT relaxations from its two sides gave the structures before and after it. Those could stop at 0.05 eV/Å, so either may be a shelf and no true minimum.", "top_above_the_reactants_eV": {"covered": {"rev-vdW-DF2": 0.26, "r²SCAN+rVV10": 0.25, "optB88-vdW": 0.28, "RPBE": 0.27, "range": "0.03 eV, 11% of their mean size (0.03 eV without RPBE)"}, "clean": {"rev-vdW-DF2": 0.21, "r²SCAN+rVV10": 0.13, "optB88-vdW": 0.27, "RPBE": 0.31}}, "top_above_the_free_molecule_eV": {"covered": {"rev-vdW-DF2": -0.39, "r²SCAN+rVV10": -0.54, "optB88-vdW": -0.51, "RPBE": 0.32, "range": "0.86 eV, 195% of their mean size (0.15 eV without RPBE)", "signs": "differ, but only by RPBE's"}, "clean": {"rev-vdW-DF2": -0.95, "r²SCAN+rVV10": -1.15, "optB88-vdW": -0.95, "RPBE": 0.05}}, "rise_of_the_top_from_the_clean_face_eV": {"rev-vdW-DF2": 0.56, "r²SCAN+rVV10": 0.62, "optB88-vdW": 0.44, "RPBE": 0.26, "range": "0.36 eV, 77% of their mean size (0.18 eV without RPBE)", "signs": "agree"}, "rates": {"about": "By transition-state theory, at kT/h over the highest in free energy of the top and the two sides, with no tunnelling, diffusion or count of equivalent paths. Where two fragments meet, a constant is per site, and is to be multiplied by both coverages. The adsorbate's atoms vibrate harmonically on a rigid slab, with imaginary modes and those under 50 cm⁻¹ raised to that, which understates the entropy of what is loosely bound. They leave out the layer's own vibrations and the entropy of its arrangements. The products apart have no energy here, so no rise to them is counted.", "°C": [200, 300, 400], "forward": {"rev-vdW-DF2_zero_point_change_to_the_top_eV": -0.01, "rev-vdW-DF2_prefactor_over_the_top_at_300_°C_per_s": "5.0e+12", "log10_rate_constant_per_s": {"rev-vdW-DF2": [10.1, 10.5, 10.9], "r²SCAN+rVV10": [10.1, 10.6, 10.9], "optB88-vdW": [9.8, 10.3, 10.7], "RPBE": [10.0, 10.5, 10.8], "range": [0.3, 0.3, 0.2], "range_without_RPBE": [0.3, 0.3, 0.2]}}, "from_the_gas": {"about": "Of an ideal gas that is trapped at every collision, and then either leaves or takes this step, on 15 sites a nm². It assumes a free way to where the path begins, which may be a ready hole in the layer, so the real chance may be orders of magnitude lower.", "collisions_per_site_and_s_at_10_Pa": [8400.0, 7600.0, 7000.0], "log10_chance_per_collision_if_the_way_in_is_free": {"rev-vdW-DF2": [-2.1, -2.7, -3.0], "r²SCAN+rVV10": [-0.6, -1.4, -1.9], "optB88-vdW": [-0.9, -1.6, -2.1], "RPBE": [-9.6, -8.8, -8.3], "range": [9.0, 7.4, 6.4], "range_without_RPBE": [1.5, 1.3, 1.1]}}}, "in_rev-vdW-DF2": {"apart": {"Al(CH3)2Cl*": "Al to 1 Al and 1 Ni; Cl to 1 Al", "Al(CH3)2*": "Al to 2 Al and 1 Ni; Al to a spectator's O"}, "along_the_path": {"before": {"eV_against_the_top_on_the_structures_mesh": -0.25, "parting_Al1–Cl10_Å": 2.39, "bonded": "Al to 1 Al and 1 Ni; Cl to 1 Al"}, "top": {"eV_against_the_top_on_the_structures_mesh": 0.0, "parting_Al1–Cl10_Å": 3.2, "bonded": "Al to 1 Al and 1 Ni; Cl to 1 Al and 1 Ni"}, "after": {"eV_against_the_top_on_the_structures_mesh": 0.0, "parting_Al1–Cl10_Å": 3.43, "bonded": "Al to 1 Al and 1 Ni; Cl to 1 Al and 1 Ni"}}, "at_the_top": {"bonds_to_the_slab_Å": {"Al1–Ni(s)": [2.37], "Al1–Al(s)": [3.02], "Cl10–Al(s)": [2.36], "Cl10–Ni(s)": [2.61]}, "own_bonds_Å": {"Al1–C2": 2.0, "Al1–C6": 2.0}, "bader_charge_e": -0.27, "bader_charges_e": {"Al1": 2.01, "C2": -0.69, "C6": -0.67, "Cl10": -0.77}, "work_function_eV": {"the_layer_alone": 2.76, "with_it": 3.14}, "wavenumbers_cm-1": "37i 57 91 106 124 139 160 167 194 198 214 243 543 558 579 621 635 714 1142 1149 1387 1394 1396 1405 2904 2909 2974 2982 2984 2991", "to_the_nearest_spectators_Å": ["Cl10–H(l) 2.61", "Al1–H(l) 2.71", "Cl10–H(l) 2.71"], "structure_Å": "Al1 0.00 0.00 1.78; C2 0.13 1.61 2.96; H3 -0.88 1.97 3.22; H4 0.67 2.46 2.50; H5 0.64 1.34 3.90; C6 -0.13 -1.59 3.00; H7 0.84 -1.69 3.51; H8 -0.35 -2.55 2.51; H9 -0.89 -1.42 3.78; Cl10 2.99 -1.12 1.61; Al(s) 1.86 -0.85 -0.45; Ni(s) -0.45 0.03 -0.54; Ni(s) 4.27 -1.59 -0.62; H(l) 2.40 -3.52 2.45; H(l) -2.57 0.42 2.54; H(l) 5.40 -0.23 2.48"}}, "notes": ["Some of the clean face's values are from a cell of another width."], "doubts": ["The barrier to getting through the layer from the gas has no estimate here, and may be what limits this step."], "run_times": ["a search for a fragment's layers with the learned potential PET-MAD (283 atoms): 6,608 s on 16 vCPUs (AMD EPYC).", "anneals by molecular dynamics, and relaxations with a learned potential, and not DFT (188 atoms): 114 s on one shared H100.", "relaxations with a learned potential, and not DFT (188 atoms): 2 s on one shared H100.", "rev-vdW-DF2 relaxation of a slab in our DFT code, 5 runs (188 atoms): 220 to 506 s each on 16 vCPUs (AMD EPYC, Intel Xeon).", "rev-vdW-DF2 single point on a slab in our DFT code, with a search for lower electronic states, 3 runs (188 to 198 atoms): 56 to 1,014 s each on 16 vCPUs (AMD EPYC, Intel Xeon).", "a search for a fragment's poses with the learned potential PET-MAD (122 atoms): 1,490 s on 16 vCPUs (Intel Xeon).", "a search for a step's saddles with the learned potential PET-MAD, 2 runs (122 to 198 atoms): 1,273 to 3,487 s each on 16 vCPUs (Intel Xeon).", "a search for a fragment's poses among spectators with the learned potential PET-MAD (198 atoms): 2,125 s on 16 vCPUs (Intel Xeon).", "rev-vdW-DF2 search for a saddle and its ends in our DFT code, with the learned potential PET-MAD choosing the steps (198 atoms): 4,017 s on 16 vCPUs (AMD EPYC).", "r²SCAN+rVV10 single point on a slab in our DFT code, with a search for lower electronic states, 2 runs (188 to 198 atoms): 320 to 586 s each on 16 vCPUs (AMD EPYC).", "optB88-vdW single point on a slab in our DFT code, with a search for lower electronic states, 2 runs (188 to 198 atoms): 96 to 346 s each on 16 vCPUs (AMD EPYC, Intel Xeon).", "RPBE single point on a slab in our DFT code, with a search for lower electronic states, 2 runs (188 to 198 atoms): 74 to 128 s each on 16 vCPUs (AMD EPYC, Intel Xeon).", "rev-vdW-DF2 force constants of an adsorbate by finite differences in our DFT code, 2 runs (198 atoms): 857 to 1,107 s each on 16 vCPUs (AMD EPYC)."]}